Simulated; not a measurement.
{"material": "amorphous SiO₂/largely crystalline HfO₂ with an oxide layer of 75% Tl and 25% Lu", "family": "dipole layers between amorphous silica and largely crystalline hafnia", "design": {"dopant": "Tl", "codopant": "Lu", "share": 25}, "added_cations_1e14_per_cm2": {"Lu": 1.81, "Tl": 5.44}, "method": "Learned potentials made this structure. NEP89 quenched the two films, and PET-MAD relaxed them, and then, with every mass set to 25 u, melted the middle of the stack at 5000 K, held it at 3200 K for 4.5 ps, cooled it to 1400 K in 9 ps and then to 100 K, and relaxed it. r²SCAN at 500 eV (PAW, Γ point, dipole correction) then relaxed it for up to 12 steps, towards 0.12 eV/Å. Atoms tagged 0 stayed where the potentials put them, and those tagged 2 moved as one body. The undoped stacks' and crystalline oxides' values were calculated beforehand in the DFT code, with the same PAW files. A threshold shift is the vacuum step of a blank, which is the same stack with a layer of HfO₂, less this stack's.", "check_against_measurements": "This method missed its check: for six elements, differences between mean shifts were 0.32 V off, where 0.25 was allowed and predicting no change gives 0.44. That supports a large change's direction, and not its size. The other quantities are unchecked. No measured shift was compared for Lu. No measured shift was compared for Tl.", "limits": "There is no silicon channel, gate metal or fixed charge, and the layer was put at the interface by hand. The potentials have no explicit long-range electrostatics. PET-MAD's energies favour large dipoles more than r²SCAN's do, so it probably exaggerates differences between layers. The slab's free faces can set its gap. The melt's height is fixed by an assumed volume for each oxide, which the added thickness mostly repeats.", "note": "This is one small glass. Its step scatters from glass to glass by 0.6 to 1.2 V, depending on the layer, so only the mean of many is a prediction. A state's shares are as the DFT code divides it among the atoms, and another division would give other shares.", "zero_of_the_shifts": "The blank only adds HfO₂ to HfO₂, which should shift nothing, yet its vacuum step lies 0.26 ± 0.05 V from that of the stack with no layer, for an unknown cause. So the zero of these shifts is unsure by about that much, and those from the blank were mostly more negative than the measured ones.", "threshold_shift_of_all_cells_V": {"mean": -0.872, "standard_error": 0.071, "cells": 125, "mean_from_the_stack_with_no_layer": -0.607}, "r2SCAN": {"vacuum_step_hafnia_less_silica_eV": -0.351, "slab_gap_eV": 2.979, "highest_filled_state_shares": {"O": 0.69, "Si": 0.0, "Hf": 0.03, "Tl": 0.27, "Lu": 0.01}, "lowest_empty_state_shares": {"O": 0.31, "Si": 0.01, "Hf": 0.14, "Tl": 0.53, "Lu": 0.01}, "threshold_shift_V": -1.289, "largest_force_left_eV_per_angstrom": 0.514, "dopants": {"Lu": {"effective_coordination_number": 4.18, "oxygen_bond_angstrom": 2.15, "share_of_its_oxygens_on_Si": 0.67, "share_of_its_oxygens_on_Hf": 0.33}, "Tl": {"effective_coordination_number": 3.49, "oxygen_bond_angstrom": 2.63, "share_of_its_oxygens_on_Si": 0.56, "share_of_its_oxygens_on_Hf": 0.56}}, "Si_O_Si_bridges": 44, "oxygens_on_one_Si": 8, "O_O_bonds": 0}, "HSE06_on_that_structure": {"vacuum_step_hafnia_less_silica_eV": -0.411, "slab_gap_eV": 3.629}, "structure_from_the_learned_potentials": {"cell_angstrom": [10.5, 10.5, 29.0], "elements": "O O Si O Si O Si O O O O Si O Si O O Si O O O O O O Si O O O O Si O O O Si Si Si O O Si O O Si O Si O O Si Si O O Si O Si Si O Si Si O O O O O O O O O O O Si O O Si Si O O Hf Hf O O O Hf Hf O O O O Hf Hf O Hf O Hf Hf O O O O O O O Hf Hf O O O O O O O O O Hf Hf O O O Hf Hf O O Hf O Hf O O O O Hf O Hf Hf O Hf Hf O O O O O Hf O Hf O O O O Tl O O O Tl Lu Tl Tl Tl O Tl Lu O", "tags": "00001100111011010101000000110000100001011011001110101111010001100100101011122122111212212221211121221111211112211212122221222111222112221212122111111111111111", "positions_angstrom": [[2.664, 7.051, 7.4], [5.564, 3.476, 7.871], [6.219, 0.589, 6.901], [2.446, 10.055, 8.811], [4.463, 4.128, 11.801], [6.641, 2.009, 10.628], [6.163, 3.412, 6.371], [1.375, 8.033, 5.367], [7.582, 2.02, 13.223], [6.761, 6.583, 9.961], [7.121, 10.003, 10.172], [8.824, 4.387, 7.189], [5.237, 5.598, 11.779], [7.982, 1.605, 14.775], [7.292, 1.156, 8.013], [0.84, 5.2, 9.794], [5.41, 6.345, 5.877], [4.119, 7.028, 9.785], [6.736, 7.254, 5.568], [0.317, 10.226, 10.097], [0.376, 8.959, 7.618], [8.032, 5.595, 7.869], [9.531, 3.603, 8.429], [0.558, 3.048, 8.451], [3.46, 4.846, 8.45], [6.916, 9.828, 6.167], [7.704, 1.393, 17.919], [5.271, 2.988, 12.651], [0.179, 8.973, 6.02], [4.008, 6.889, 5.183], [3.392, 2.081, 8.471], [5.607, 4.732, 5.553], [0.295, 6.613, 10.297], [7.649, 8.38, 6.359], [3.836, 6.4, 8.327], [9.908, 4.815, 6.048], [5.872, 1.86, 5.904], [10.453, 1.215, 10.59], [5.21, 6.528, 7.476], [1.24, 7.875, 9.863], [0.268, 2.026, 13.66], [7.77, 8.082, 7.969], [5.395, 6.876, 10.779], [9.289, 6.986, 9.795], [9.162, 8.438, 5.721], [3.307, 0.58, 7.849], [7.963, 6.81, 8.912], [9.622, 1.389, 14.651], [0.137, 1.21, 12.187], [0.934, 4.253, 5.943], [3.019, 4.372, 12.398], [4.21, 3.451, 8.735], [7.482, 1.009, 9.646], [5.894, 0.241, 12.374], [1.078, 9.251, 9.045], [6.332, 1.826, 12.228], [0.987, 2.714, 5.321], [4.46, 3.515, 10.311], [1.383, 4.032, 7.472], [1.86, 5.415, 5.309], [4.829, 0.07, 7.597], [0.839, 2.539, 10.036], [8.987, 1.433, 10.015], [2.594, 0.757, 6.394], [7.766, 3.491, 6.389], [10.408, 3.557, 13.262], [0.278, 0.039, 5.514], [2.464, 6.873, 5.78], [5.582, 8.262, 11.586], [0.528, 1.597, 7.703], [6.71, 9.47, 11.683], [1.073, 1.298, 6.173], [1.748, 1.851, 14.219], [5.026, 8.832, 18.138], [8.46, 5.063, 19.555], [2.446, 8.746, 23.396], [0.976, 8.749, 22.003], [5.153, 1.573, 18.15], [8.946, 8.757, 21.795], [2.448, 1.744, 23.396], [8.778, 8.759, 19.642], [10.174, 10.411, 20.11], [7.559, 8.862, 17.964], [1.3, 10.497, 23.817], [2.53, 0.154, 19.725], [2.447, 5.242, 23.394], [10.364, 3.495, 22.28], [4.818, 3.293, 16.272], [7.701, 5.247, 23.38], [3.745, 6.994, 23.766], [5.11, 6.996, 22.29], [3.872, 1.749, 19.675], [3.744, 10.495, 23.771], [7.558, 3.292, 19.537], [6.395, 7.311, 15.964], [7.971, 8.909, 12.489], [8.947, 1.746, 21.798], [0.014, 1.754, 18.326], [0.979, 5.244, 21.997], [5.108, 10.496, 22.293], [3.808, 5.171, 19.567], [7.229, 0.28, 15.302], [5.017, 10.464, 20.17], [0.253, 6.411, 11.92], [3.693, 8.75, 21.81], [7.632, 6.939, 19.6], [9.947, 5.34, 18.12], [4.842, 3.53, 20.183], [4.584, 5.816, 17.895], [6.222, 8.747, 21.997], [5.111, 3.495, 22.29], [0.831, 3.679, 18.393], [10.055, 3.556, 20.121], [6.224, 1.744, 22.004], [2.688, 3.101, 18.832], [10.366, 6.996, 22.279], [3.747, 8.839, 19.674], [8.997, 6.999, 23.748], [6.554, 10.494, 23.815], [7.699, 8.747, 23.382], [8.95, 5.248, 21.795], [6.256, 7.02, 17.866], [1.3, 3.496, 23.817], [8.996, 10.499, 23.758], [3.696, 1.743, 21.81], [10.2, 8.765, 18.044], [1.061, 10.416, 18.379], [7.16, 5.061, 17.812], [7.702, 1.745, 23.386], [10.362, 10.499, 22.283], [3.744, 3.492, 23.766], [6.383, 10.448, 18.503], [8.871, 1.697, 19.615], [6.224, 5.247, 21.996], [6.555, 3.5, 23.811], [1.303, 6.993, 23.811], [4.59, 7.004, 20.183], [8.995, 3.498, 23.751], [0.664, 6.994, 18.535], [3.696, 5.242, 21.81], [6.51, 3.117, 17.355], [0.978, 1.747, 22.001], [6.556, 6.998, 23.81], [7.658, 10.457, 20.034], [1.883, 5.497, 19.117], [5.117, 9.381, 15.032], [2.165, 8.342, 18.575], [7.689, 2.925, 15.716], [2.204, 0.627, 16.99], [9.56, 4.811, 15.38], [1.097, 4.382, 11.741], [4.408, 5.526, 15.301], [0.041, 9.028, 12.864], [8.543, 8.734, 15.621], [10.197, 7.151, 20.175], [8.105, 6.426, 12.756], [2.765, 2.367, 15.985], [1.259, 3.773, 16.495]]}, "structure_after_r2SCAN": {"cell_angstrom": [10.5, 10.5, 29.0], "elements": "O O Si O Si O Si O O O O Si O Si O O Si O O O O O O Si O O O O Si O O O Si Si Si O O Si O O Si O Si O O Si Si O O Si O Si Si O Si Si O O O O O O O O O O O Si O O Si Si O O Hf Hf O O O Hf Hf O O O O Hf Hf O Hf O Hf Hf O O O O O O O Hf Hf O O O O O O O O O Hf Hf O O O Hf Hf O O Hf O Hf O O O O Hf O Hf Hf O Hf Hf O O O O O Hf O Hf O O O O Tl O O O Tl Lu Tl Tl Tl O Tl Lu O", "tags": "00001100111011010101000000110000100001011011001110101111010001100100101011122122111212212221211121221111211112211212122221222111222112221212122111111111111111", "positions_angstrom": [[2.664, 7.051, 7.4], [5.564, 3.476, 7.871], [6.219, 0.589, 6.901], [2.446, 10.055, 8.811], [4.497, 4.154, 11.85], [6.557, 2.019, 10.527], [6.163, 3.412, 6.371], [1.375, 8.033, 5.367], [7.701, 2.1, 13.008], [6.78, 6.584, 9.948], [7.118, 10.016, 10.148], [8.824, 4.387, 7.189], [5.232, 5.62, 11.751], [8.037, 2.218, 14.611], [7.292, 1.156, 8.013], [0.897, 5.219, 9.728], [5.41, 6.345, 5.877], [4.128, 7.037, 9.78], [6.736, 7.254, 5.568], [0.297, 10.227, 10.081], [0.376, 8.959, 7.618], [8.032, 5.595, 7.869], [9.531, 3.603, 8.429], [0.558, 3.048, 8.451], [3.46, 4.846, 8.45], [6.916, 9.828, 6.167], [8.212, 2.592, 17.34], [5.317, 2.986, 12.643], [0.179, 8.973, 6.02], [4.008, 6.889, 5.183], [3.392, 2.081, 8.471], [5.607, 4.732, 5.553], [0.325, 6.6, 10.281], [7.649, 8.38, 6.359], [3.836, 6.4, 8.327], [9.908, 4.815, 6.048], [5.872, 1.86, 5.904], [10.409, 1.218, 10.577], [5.21, 6.528, 7.476], [1.252, 7.891, 9.862], [0.229, 2.2, 13.473], [7.77, 8.082, 7.969], [5.426, 6.897, 10.754], [9.326, 6.969, 9.784], [9.162, 8.438, 5.721], [3.307, 0.58, 7.849], [7.987, 6.81, 8.918], [9.64, 1.763, 14.618], [0.039, 1.173, 12.175], [0.934, 4.253, 5.943], [3.131, 4.348, 12.658], [4.21, 3.451, 8.735], [7.467, 1.013, 9.62], [5.921, 0.288, 12.347], [1.075, 9.258, 9.036], [6.376, 1.857, 12.141], [0.987, 2.714, 5.321], [4.31, 3.547, 10.355], [1.383, 4.032, 7.472], [1.86, 5.415, 5.309], [4.829, 0.07, 7.597], [0.846, 2.523, 10.038], [8.957, 1.463, 9.993], [2.594, 0.757, 6.394], [7.766, 3.491, 6.389], [10.355, 3.686, 12.953], [0.278, 0.039, 5.514], [2.464, 6.873, 5.78], [5.598, 8.286, 11.562], [0.528, 1.597, 7.703], [6.728, 9.496, 11.664], [1.073, 1.298, 6.173], [1.773, 2.137, 13.829], [5.51, 9.831, 17.51], [9.059, 6.072, 19.001], [3.027, 9.762, 22.815], [1.556, 9.765, 21.421], [5.669, 2.618, 17.566], [9.527, 9.773, 21.214], [3.029, 2.76, 22.814], [9.298, 9.768, 19.067], [10.746, 11.432, 19.546], [8.054, 9.758, 17.427], [1.881, 11.513, 23.235], [3.075, 1.157, 19.174], [3.028, 6.258, 22.812], [10.945, 4.511, 21.699], [5.106, 4.306, 15.699], [8.282, 6.264, 22.799], [4.326, 8.011, 23.185], [5.691, 8.012, 21.709], [4.429, 2.733, 19.122], [4.325, 11.511, 23.19], [8.14, 4.349, 19.144], [6.756, 8.141, 15.497], [7.972, 8.994, 12.498], [9.528, 2.762, 21.217], [0.537, 2.773, 17.73], [1.56, 6.261, 21.416], [5.689, 11.512, 21.712], [4.294, 6.114, 19.07], [7.166, 1.097, 15.416], [5.573, 11.457, 19.566], [0.454, 6.395, 11.895], [4.273, 9.766, 21.229], [8.177, 7.917, 19.094], [10.519, 6.338, 17.482], [5.452, 4.524, 19.607], [5.126, 6.665, 17.398], [6.803, 9.763, 21.416], [5.692, 4.511, 21.708], [1.404, 4.678, 17.808], [10.668, 4.588, 19.529], [6.805, 2.76, 21.422], [3.187, 4.203, 18.547], [10.946, 8.012, 21.698], [4.297, 9.863, 19.096], [9.578, 8.015, 23.167], [7.135, 11.51, 23.234], [8.28, 9.764, 22.8], [9.531, 6.264, 21.214], [6.746, 7.966, 17.43], [1.881, 4.512, 23.236], [9.576, 11.515, 23.177], [4.277, 2.759, 21.228], [10.713, 9.814, 17.469], [1.589, 11.44, 17.844], [7.714, 6.04, 17.261], [8.283, 2.761, 22.805], [10.943, 11.515, 21.702], [4.325, 4.508, 23.184], [6.958, 11.479, 17.696], [9.386, 2.743, 19.032], [6.805, 6.264, 21.414], [7.136, 4.516, 23.23], [1.884, 8.01, 23.23], [5.184, 8.013, 19.573], [9.576, 4.514, 23.17], [1.179, 8.03, 17.913], [4.277, 6.258, 21.228], [6.854, 4.196, 16.797], [1.559, 2.763, 21.42], [7.137, 8.014, 23.228], [8.235, 11.499, 19.296], [2.426, 6.568, 18.446], [4.878, 9.967, 15.045], [2.699, 9.391, 17.966], [7.818, 3.77, 15.06], [2.81, 1.664, 16.486], [10.3, 5.501, 14.73], [1.299, 4.365, 11.63], [4.293, 6.444, 15.142], [0.774, 8.788, 12.674], [8.934, 9.56, 15.015], [10.761, 8.15, 19.58], [7.402, 6.795, 13.673], [3.197, 3.172, 15.091], [1.894, 4.648, 15.875]]}, "run_times": ["melt and quench of 2 cells with the learned potential PET-MAD, 64 runs (158 atoms): 1,978 to 5,809 s each on 4 vCPUs (AMD EPYC, Intel Xeon).", "r²SCAN relaxation, 126 runs (158 atoms): 113 to 1,008 s each on 16 vCPUs (AMD EPYC, Intel Xeon).", "HSE06 single point, 3 runs (158 atoms): 393 to 486 s each on 16 vCPUs (AMD EPYC)."]}